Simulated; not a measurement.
{"series": "Wurtzites with 1 Gd on cation sites, in a cell of 48 formula units, stress-free", "what_changes": "the host", "about": "These values are gathered from the members' own records, and the series may have further members that aren't given here. A pair of members is compared in the methods that have both. The methods disagree on it if two put it in opposite orders, each by more than any stated margin, and it's otherwise too close to tell if one is within that margin. Signs are counted likewise. A percentage is null where the mean size is within the margin. Agreement between methods doesn't show that they're right.", "quantities": [{"quantity": "the rock salt phase's energy over the wurtzite phase's, in meV per formula unit", "methods_and_checks": ["DFT, from structures that the learned potential PET-MAD proposed. Each semilocal functional has its own relaxations, and any other method is a single point on those of r²SCAN+rVV10. Rock salt's cations are always quasi-random. The nearest checks against measurements follow, for r²SCAN+rVV10. The dopant's share past which rock salt is lower than wurtzite, against where it first appears in films: 33% off on 4 values (mark 25%). This missed our marks. It's 49% against 35 to 40% in AlScN, 37% against 58% in ZnMgO, and 19% against 30% in AlCrN."], "members": [{"member": "Al0.75Sc0.25N", "r²SCAN+rVV10": 183.3, "r²SCAN": 227.8, "PBEsol": 98.9, "LDA": 79.7, "HSE06": 187.5}, {"member": "Al0.67Sc0.33N", "r²SCAN+rVV10": 124.7, "r²SCAN": 169.7, "PBEsol": 49.8, "LDA": 28.9, "HSE06": 133.5}, {"member": "Al0.83Sc0.17N", "r²SCAN+rVV10": 238.0, "r²SCAN": 281.7, "PBEsol": 147.9, "LDA": 131.5, "HSE06": 236.7}, {"member": "Ga0.75Sc0.25N", "r²SCAN+rVV10": 464.0, "r²SCAN": 519.8, "PBEsol": 436.5, "LDA": 433.6, "HSE06": 527.9}], "agreement": {"margin": 2.0, "all methods": {"on_each_member's_sign": {"agree": 4, "disagree": 0}, "on_each_pair's_order": {"agree": 6, "disagree": 0}}, "r²SCAN against r²SCAN+rVV10": {"on_each_member's_sign": {"agree": 4, "disagree": 0}, "on_each_pair's_order": {"agree": 6, "disagree": 0}, "mean_difference": 47.2, "mean_absolute_difference_as_percent_of_the_mean_size": 18.7, "mean_absolute_difference_in_changes_between_members_as_percent_of_their_mean_size": 3.4}, "PBEsol against r²SCAN+rVV10": {"on_each_member's_sign": {"agree": 4, "disagree": 0}, "on_each_pair's_order": {"agree": 6, "disagree": 0}, "mean_difference": -69.2, "mean_absolute_difference_as_percent_of_the_mean_size": 27.4, "mean_absolute_difference_in_changes_between_members_as_percent_of_their_mean_size": 18.4}, "LDA against r²SCAN+rVV10": {"on_each_member's_sign": {"agree": 4, "disagree": 0}, "on_each_pair's_order": {"agree": 6, "disagree": 0}, "mean_difference": -84.1, "mean_absolute_difference_as_percent_of_the_mean_size": 33.3, "mean_absolute_difference_in_changes_between_members_as_percent_of_their_mean_size": 22.0}, "HSE06 against r²SCAN+rVV10": {"on_each_member's_sign": {"agree": 4, "disagree": 0}, "on_each_pair's_order": {"agree": 6, "disagree": 0}, "mean_difference": 18.9, "mean_absolute_difference_as_percent_of_the_mean_size": 7.7, "mean_absolute_difference_in_changes_between_members_as_percent_of_their_mean_size": 18.7}}}, {"quantity": "the wurtzite phase's gap, in eV", "methods_and_checks": ["DFT, from structures that the learned potential PET-MAD proposed. Each semilocal functional has its own relaxations, and any other method is a single point on those of r²SCAN+rVV10. The gap counts a defect's level. The nearest checks against measurements follow. The HSE06 gap, against AlScN, AlBN, AlYN and ZnMgO films: 12% off on 13 values (mark 10%); the changes are 39% off; 7 of 8 go the right way. This missed our marks."], "members": [{"member": "Al0.75Sc0.25N", "r²SCAN+rVV10": 3.9, "r²SCAN": 3.93, "PBEsol": 3.41, "LDA": 3.39, "HSE06": 4.75}, {"member": "Al0.67Sc0.33N", "r²SCAN+rVV10": 3.71, "r²SCAN": 3.74, "PBEsol": 3.23, "LDA": 3.2, "HSE06": 4.54}, {"member": "Al0.83Sc0.17N", "r²SCAN+rVV10": 4.18, "r²SCAN": 4.2, "PBEsol": 3.68, "LDA": 3.68, "HSE06": 5.03}, {"member": "Ga0.75Sc0.25N", "r²SCAN+rVV10": 2.8, "r²SCAN": 2.8, "PBEsol": 2.35, "LDA": 2.55, "HSE06": 3.61}], "agreement": {"margin": 0.03, "all methods": {"on_each_member's_sign": {"agree": 4, "disagree": 0}, "on_each_pair's_order": {"agree": 6, "disagree": 0}}, "r²SCAN against r²SCAN+rVV10": {"on_each_member's_sign": {"agree": 4, "disagree": 0}, "on_each_pair's_order": {"agree": 6, "disagree": 0}, "mean_difference": 0.02, "mean_absolute_difference_as_percent_of_the_mean_size": 0.5, "mean_absolute_difference_in_changes_between_members_as_percent_of_their_mean_size": 2.3}, "PBEsol against r²SCAN+rVV10": {"on_each_member's_sign": {"agree": 4, "disagree": 0}, "on_each_pair's_order": {"agree": 6, "disagree": 0}, "mean_difference": -0.48, "mean_absolute_difference_as_percent_of_the_mean_size": 13.2, "mean_absolute_difference_in_changes_between_members_as_percent_of_their_mean_size": 3.7}, "LDA against r²SCAN+rVV10": {"on_each_member's_sign": {"agree": 4, "disagree": 0}, "on_each_pair's_order": {"agree": 6, "disagree": 0}, "mean_difference": -0.442, "mean_absolute_difference_as_percent_of_the_mean_size": 12.1, "mean_absolute_difference_in_changes_between_members_as_percent_of_their_mean_size": 18.2}, "HSE06 against r²SCAN+rVV10": {"on_each_member's_sign": {"agree": 4, "disagree": 0}, "on_each_pair's_order": {"agree": 6, "disagree": 0}, "mean_difference": 0.835, "mean_absolute_difference_as_percent_of_the_mean_size": 22.9, "mean_absolute_difference_in_changes_between_members_as_percent_of_their_mean_size": 3.2}}}, {"quantity": "the barrier to uniform reversal by the layered hexagonal structure, in meV per formula unit", "methods_and_checks": ["DFT, from structures that the learned potential PET-MAD proposed. Each semilocal functional has its own relaxations, and any other method is a single point on those of r²SCAN+rVV10. A barrier is its top over the starting state, so it leaves out the larger climb from any lower structure on the way. Barriers have no measured values. The nearest checks against measurements follow, for r²SCAN+rVV10. The steepest slope of a uniform reversal's energy against its polarisation, in stress-free cells, against alloy films' coercive fields: 4.0 times as large on 9 values (mark 50%). This missed our marks. In clamped AlScN it's 6 times. Films switch by nuclei and moving walls. That slope's relative changes, against those of coercive fields: the changes are 39% off; 12 of 14 go the right way. This met our marks."], "members": [{"member": "Al0.75Sc0.25N", "r²SCAN+rVV10": 128.0, "r²SCAN": 137.4, "PBEsol": 93.8, "LDA": 88.7, "HSE06": 125.8}, {"member": "Al0.67Sc0.33N", "r²SCAN+rVV10": 89.8, "r²SCAN": 98.7, "PBEsol": 61.0, "LDA": 55.5, "HSE06": 88.7}, {"member": "Al0.83Sc0.17N", "r²SCAN+rVV10": 157.1, "r²SCAN": 166.5, "PBEsol": 121.2, "LDA": 117.1, "HSE06": 154.0}, {"member": "Ga0.75Sc0.25N", "r²SCAN+rVV10": 261.3, "r²SCAN": 271.9, "PBEsol": 240.2, "LDA": 243.9, "HSE06": 269.4}], "agreement": {"margin": 2.0, "all methods": {"on_each_member's_sign": {"agree": 4, "disagree": 0}, "on_each_pair's_order": {"agree": 6, "disagree": 0}}, "r²SCAN against r²SCAN+rVV10": {"on_each_member's_sign": {"agree": 4, "disagree": 0}, "on_each_pair's_order": {"agree": 6, "disagree": 0}, "mean_difference": 9.57, "mean_absolute_difference_as_percent_of_the_mean_size": 6.0, "mean_absolute_difference_in_changes_between_members_as_percent_of_their_mean_size": 0.9}, "PBEsol against r²SCAN+rVV10": {"on_each_member's_sign": {"agree": 4, "disagree": 0}, "on_each_pair's_order": {"agree": 6, "disagree": 0}, "mean_difference": -30.0, "mean_absolute_difference_as_percent_of_the_mean_size": 18.9, "mean_absolute_difference_in_changes_between_members_as_percent_of_their_mean_size": 9.2}, "LDA against r²SCAN+rVV10": {"on_each_member's_sign": {"agree": 4, "disagree": 0}, "on_each_pair's_order": {"agree": 6, "disagree": 0}, "mean_difference": -32.8, "mean_absolute_difference_as_percent_of_the_mean_size": 20.6, "mean_absolute_difference_in_changes_between_members_as_percent_of_their_mean_size": 13.4}, "HSE06 against r²SCAN+rVV10": {"on_each_member's_sign": {"agree": 4, "disagree": 0}, "on_each_pair's_order": {"agree": 6, "disagree": 0}, "mean_difference": 0.425, "mean_absolute_difference_as_percent_of_the_mean_size": 2.3, "mean_absolute_difference_in_changes_between_members_as_percent_of_their_mean_size": 6.4}}}, {"quantity": "the barrier on the lowest free path found, in meV per formula unit", "methods_and_checks": ["DFT, from structures that the learned potential PET-MAD proposed. Each semilocal functional has its own relaxations, and any other method is a single point on those of r²SCAN+rVV10. A barrier is its top over the starting state, so it leaves out the larger climb from any lower structure on the way. On a free path the rows of atoms needn't reverse in step, so its barrier depends on the cell's size. The main method is r²SCAN+rVV10. The other methods have only the saddle that is highest in the main one. Barriers have no measured values. The nearest checks against measurements follow, for r²SCAN+rVV10. The steepest slope of a uniform reversal's energy against its polarisation, in stress-free cells, against alloy films' coercive fields: 4.0 times as large on 9 values (mark 50%). This missed our marks. In clamped AlScN it's 6 times. Films switch by nuclei and moving walls. That slope's relative changes, against those of coercive fields: the changes are 39% off; 12 of 14 go the right way. This met our marks."], "members": [{"member": "Al0.75Sc0.25N", "r²SCAN+rVV10": 74.8, "r²SCAN": 72.5, "PBEsol": 66.9, "LDA": 69.4, "HSE06": 71.3}, {"member": "Al0.67Sc0.33N", "r²SCAN+rVV10": 66.3, "r²SCAN": 63.0, "PBEsol": 63.5, "HSE06": 61.2}, {"member": "Al0.83Sc0.17N", "r²SCAN+rVV10": 76.6, "r²SCAN": 73.7, "PBEsol": 73.4, "LDA": 76.2, "HSE06": 73.1}, {"member": "Ga0.75Sc0.25N", "r²SCAN+rVV10": 93.6, "r²SCAN": 89.4, "PBEsol": 87.7, "LDA": 92.9, "HSE06": 86.7}]}, {"quantity": "the polarisation that reverses by the layered hexagonal structure, in μC/cm²", "methods_and_checks": ["DFT, from structures that the learned potential PET-MAD proposed. Each semilocal functional has its own relaxations, and any other method is a single point on those of r²SCAN+rVV10. The nearest checks against measurements follow, for r²SCAN+rVV10. The polarisation, against the remanent one of AlScN, AlBN, AlYN, AlGdN, GaScN and ZnMgO films: 7% off on 15 values (mark 10%); the changes are 37% off; 6 of 6 go the right way. This met our marks."], "members": [{"member": "Al0.75Sc0.25N", "r²SCAN+rVV10": 116.3, "r²SCAN": 116.5, "PBEsol": 114.8, "LDA": 115.9}, {"member": "Al0.67Sc0.33N", "r²SCAN+rVV10": 109.0, "r²SCAN": 109.8, "PBEsol": 106.9, "LDA": 107.1}, {"member": "Al0.83Sc0.17N", "r²SCAN+rVV10": 122.8, "r²SCAN": 122.8, "PBEsol": 121.6, "LDA": 123.1}, {"member": "Ga0.75Sc0.25N", "r²SCAN+rVV10": 119.9, "r²SCAN": 119.7, "PBEsol": 120.0, "LDA": 122.1}], "agreement": {"margin": 0.3, "all methods": {"on_each_member's_sign": {"agree": 4, "disagree": 0}, "on_each_pair's_order": {"agree": 6, "disagree": 0}}, "r²SCAN against r²SCAN+rVV10": {"on_each_member's_sign": {"agree": 4, "disagree": 0}, "on_each_pair's_order": {"agree": 6, "disagree": 0}, "mean_difference": 0.2, "mean_absolute_difference_as_percent_of_the_mean_size": 0.3, "mean_absolute_difference_in_changes_between_members_as_percent_of_their_mean_size": 7.1}, "PBEsol against r²SCAN+rVV10": {"on_each_member's_sign": {"agree": 4, "disagree": 0}, "on_each_pair's_order": {"agree": 6, "disagree": 0}, "mean_difference": -1.18, "mean_absolute_difference_as_percent_of_the_mean_size": 1.0, "mean_absolute_difference_in_changes_between_members_as_percent_of_their_mean_size": 15.3}, "LDA against r²SCAN+rVV10": {"on_each_member's_sign": {"agree": 4, "disagree": 0}, "on_each_pair's_order": {"agree": 6, "disagree": 0}, "mean_difference": 0.05, "mean_absolute_difference_as_percent_of_the_mean_size": 1.0, "mean_absolute_difference_in_changes_between_members_as_percent_of_their_mean_size": 28.9}}}]}